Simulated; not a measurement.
{"formula": "Ba2CuFe2F14", "space_group": "C2/c", "property": "orbital make-up of the electronic states", "method": {"name": "r²SCAN+U (U = 3 eV on Cu and 2.5 eV on Fe), with Löwdin's projections of the states", "program": "our DFT code", "known_error": "In our tests on eleven compounds of Cr to Ni, VASP's U, which acts on other orbitals than our DFT code's, gave the d states 1 to 9 points more of the valence edge, in one made the lowest empty state another band's, and moved the d states' centre up by up to 0.4 eV and the anion's p down by up to 0.6 in the five where those were compared, while another choice of orbitals often changes a share by 10 to 60% of itself."}, "notes": ["Our DFT code projects the states on free atoms' orbitals, made orthogonal by Löwdin's method, and our own script averages over energy, so counts and shares are approximate.", "A shell's centre is the mean energy of the middle 80% of its filled states, over all its element's atoms, and its marks are the means around their 10% and 90% points. Its count includes its share of the bonds, so a formally empty shell has one too.", "What a shell has below the lowest energy that is counted, as in the 2s bands of N, O and F, is left out, so its count can be short.", "Energies are from the valence-band top, and states are counted down to −12 eV, or −17 for Ba 5p. A shell may have gaps between its marks, so its centre is a mean and needn't be a level. Weight in a distant band can pull a mark far out, and the centre too.", "The U lowers the filled states of the shell that it acts on and raises the empty ones, so these figures depend on its size.", "The shares of the highest filled and the lowest empty state are means over any states that are degenerate with them. Those within 0.3 eV can differ, since a flatter band nearby can outweigh that state.", "The rest of the states lies in shells that aren't named, such as most elements' outer s, or in no orbital, as between the atoms. Most metals' empty p shells aren't projected on, so their neighbours' counts and shares take in part of that weight.", "The empty d shell of Ba is projected on for the shares, and not for the counts.", "The d shell of Ba is wide enough to take in part of the neighbours' states, so its weight in the filled states can be too high.", "These states are calculated without spin–orbit coupling, which would split Ba 5p.", "The remaining notes are on the crystal's structure and ground state.", "In our tests on five chlorides and bromides, the gap in r²SCAN with a U was up to 1.5 eV too narrow. We have tested no fluoride, whose gap may be several eV too narrow.", "r²SCAN+U can choose the wrong magnetic order, or give one to a crystal that really has none.", "Where Cu is beyond divalent, the gap and the moments can be false: r²SCAN with a U gave both to LaCuO₃, whose films are paramagnetic metals (Wang et al., arXiv:2504.07369, 2025)."], "caution": "The crystal's structure or ground state is in some doubt; see the notes after the results.", "values": {"filled_shells": {"Ba 5p": {"electrons_per_atom": 6.0, "centre_eV": -9.56, "lower_mark_eV": -9.7, "upper_mark_eV": -8.6}, "Cu 3d": {"electrons_per_atom": 8.7, "centre_eV": -5.12, "lower_mark_eV": -7.1, "upper_mark_eV": -2.2}, "Fe 3d": {"electrons_per_atom": 5.5, "centre_eV": -5.74, "lower_mark_eV": -6.9, "upper_mark_eV": -1.8}, "F 2p": {"electrons_per_atom": 5.7, "centre_eV": -2.65, "lower_mark_eV": -5.0, "upper_mark_eV": -1.2}}, "shares_within_0.3_eV_of_the_valence_band_top_percent": {"F 2p": 62, "Fe 3d": 27, "Cu 3d": 7, "Ba 5d": 1, "the rest": 3}, "shares_within_0.3_eV_of_the_conduction_band_bottom_percent": {"F 2p": 65, "Fe 3d": 31, "Ba 5d": 1, "the rest": 2}, "shares_of_the_highest_filled_state_percent": {"F 2p": 62, "Fe 3d": 28, "Cu 3d": 6, "Ba 5d": 1, "the rest": 3}, "shares_of_the_lowest_empty_state_percent": {"F 2p": 65, "Fe 3d": 31, "Ba 5d": 1, "the rest": 2}, "other_spins_edge_below_the_valence_band_top_eV": 0.79, "other_spins_edge_above_the_conduction_band_bottom_eV": 2.84, "top_and_bottom_have_opposite_spins": false}, "structure": {"cell": {"a": 13.958, "b": 5.135, "c": 15.172, "beta": 93.83}, "sites": [["Ba", "8f", 0.1812, 0.4915, 0.1244], ["Cu", "4a", 0, 0, 0], ["Fe", "8f", 0.1174, 0.506, 0.3749], ["F", "8f", 0.0054, 0.466, 0.667], ["F", "8f", 0.0771, 0.0396, 0.1038], ["F", "8f", 0.0692, 0.3106, 0.4797], ["F", "8f", 0.1001, 0.1904, 0.9444], ["F", "8f", 0.1444, 0.2122, 0.315], ["F", "8f", 0.1813, 0.3002, 0.7884], ["F", "8f", 0.2352, 0.5186, 0.9414]], "relaxed_in": "r²SCAN+U (U = 3 eV on Cu and 2.5 eV on Fe)", "starting_structure": "a calculated one from the Alexandria database"}, "ground_state": {"method": "r²SCAN+U", "program": "our DFT code", "energy_above_hull_meV_per_atom": 45, "magnetic_order": "ferrimagnetic", "kind_of_order_is_decided_in_this_method": false}, "notes_on_the_results": {"notes": ["The highest energy at which Ba 5p holds most of the states is −9.45 eV, and the next band begins 1.95 eV above that.", "The remaining notes are on the crystal's structure and ground state.", "The magnetic order is undecided, since the lowest states are too close to rank with confidence.", "The electrons with a U may settle in several states, and this is the lowest that a search found in this cell."]}, "run_times": {"this_property": ["Our DFT code, r²SCAN+U single point with density of states, 2 runs (38 atoms, 192 k-points, 576-point k-mesh for the density of states, spin-polarised): 8.8 to 10 min each on 16 vCPUs (Intel Xeon).", "Of these, the runs added for the analysis of the shells (methods run: r²SCAN+U) used 2.8 vCPU-hours.", "Of these, the runs added for the analysis of the band edges (methods run: r²SCAN+U) used 2.4 vCPU-hours.", "A calculation may also rest on runs that weren't added for it."]}}